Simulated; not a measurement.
{"formula": "Ba2IrZn3Sn4", "space_group": "P-4m2", "property": "electric field gradients and quadrupole couplings", "method": {"name": "r²SCAN", "program": "our DFT code", "known_error": "In our tests on 74 crystals, 83 quadrupole couplings of various elements lay typically 10% from the measured ones, and within 25% four times in five, though small ones can be far off."}, "notes": ["The gradients are for atoms at rest. Vzz is the tensor's principal value of largest size. A coupling is the size of eQVzz/h, for the isotope's tabulated quadrupole moment Q (Stone, IAEA, INDC(NDS)-0833, 2021). A site's number counts its element's sites in the structure's order. The gradients are calculated with harder PAW data than usual, which can change the gradients at elements other than Ir by about a tenth.", "Spin–orbit coupling is left out, which can move the gradients at and beside Ir and Sn. In our tests it moved some heavy elements' by next to nothing, and Bi's in Bi₂Se₃ by over half.", "The gradient at Ir is less sure than the known error says. In our repeats of gradients over 0.3 × 10²¹ V/m² that passed our other checks, our DFT code's and VASP's sizes differed by over a quarter at 17 of 48 sites of Ni and 12 of 44 of Ir, against 4% of all others."], "caution": "Some of these results are doubtful; see the notes after them.", "values": {"sites": {"Ba": {"Vzz_1e21_V_per_m2": -2.16, "asymmetry": 0.96, "isotope": "137Ba", "quadrupole_coupling_size_MHz": 12.3, "highest_NQR_line_MHz": 7.05}, "Zn1": {"Vzz_1e21_V_per_m2": -1.42, "asymmetry": 0.0, "isotope": "67Zn", "quadrupole_coupling_size_MHz": 4.18, "highest_NQR_line_MHz": 1.25}, "Zn2": {"Vzz_1e21_V_per_m2": -0.95, "asymmetry": 0.6, "isotope": "67Zn", "quadrupole_coupling_size_MHz": 2.81, "highest_NQR_line_MHz": 0.793}, "Sn1": {"Vzz_1e21_V_per_m2": -21.1, "asymmetry": 0.0}, "Sn2": {"Vzz_1e21_V_per_m2": -18.1, "asymmetry": 0.0}, "Sn3": {"Vzz_1e21_V_per_m2": -7.27, "asymmetry": 0.05}}}, "structure": {"cell": {"a": 4.75, "c": 11.1}, "sites": [["Ba", "2g", 0, 0.5, 0.2408], ["Ir", "1a", 0, 0, 0], ["Zn", "1b", 0.5, 0.5, 0], ["Zn", "2g", 0, 0.5, 0.6361], ["Sn", "1c", 0.5, 0.5, 0.5], ["Sn", "1d", 0, 0, 0.5], ["Sn", "2g", 0, 0.5, 0.8838]], "relaxed_in": "r²SCAN", "starting_structure": "a calculated one from the Alexandria database"}, "ground_state": {"method": "r²SCAN", "program": "our DFT code", "energy_above_hull_meV_per_atom": 121, "magnetic_order": "none"}, "notes_on_the_results": {"notes": ["By Löwdin's projections, Ir's d orbitals hold 8.29 electrons, and dxy + dx²−y² − (dxz + dyz)/2 − dz² is −0.03, with z along the axis of Vzz. These counts move charge from anions to cations, so they compare only between sites with like neighbours, and to about 0.03 electron. A positive imbalance makes Vzz more positive, but uneven p orbitals, which aren't counted, often outweigh it.", "At Ba, Zn1, Zn2, Sn1, Sn2 and Sn3, a coarser mesh of k-points may change the gradient by up to a quarter, or by 0.04 × 10²¹ V/m² where it is small.", "Where the asymmetry is near 1, Vzz's sign and axis say little."]}, "run_times": {"this_property": ["Our DFT code, r²SCAN single point with electric field gradients, 2 runs (10 atoms, 800 eV cutoff): 65 s (768 k-points) and 2.0 min (1,620 k-points) on 16 vCPUs (AMD EPYC).", "Our DFT code, r²SCAN single point (10 atoms, 384 k-points): 35 s on 4 vCPUs (AMD EPYC).", "Together these used 52 vCPU-minutes."]}}